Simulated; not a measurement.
{"formula": "PtIn8O8", "space_group": "Fm-3m", "property": "Seebeck coefficient against doping and temperature", "of": {"carriers": "electrons"}, "method": {"name": "Boltzmann equation at a constant relaxation time, on HSE06's bands with spin–orbit coupling, as our own script fitted them to its levels and r²SCAN's", "program": "The DFT code and BoltzTraP2 26.3.1", "known_error": "In our only tests with gaps over 1 eV in r²SCAN, on three oxides and TiCoSb, whose gaps reach 2.2 eV, it fell short of all 14 measured coefficients, typically by a third."}, "notes": ["BoltzTraP2 interpolated the bands from 45 k-points that symmetry leaves distinct, and misses further points near the edges by about 2 meV.", "Each mass is that of one parabolic band with as many electrons and the same conductivity or Seebeck coefficient.", "While one sign of carrier conducts, the coefficient depends on how the relaxation time changes with energy, and not on its length. The second set of values has scattering in proportion to the density of states, which in doped crystals missed measurements by more, nearly always falling short, and sometimes had the wrong sign.", "The highest power factor is sought among the dopings of 10¹⁷ to 10²¹ per cm³ that give the coefficient the carriers' own sign, and leave the Fermi level within 0.5 eV of the gap.", "Doping only moves the Fermi level in the static crystal's bands, which is crude at 10²¹ per cm³. Phonon drag and polarons are left out, and whether the crystal can be so doped or so heated isn't calculated.", "The remaining notes are on the crystal's structure and ground state.", "The gap of an oxide of Zn, Cd, In or tetravalent Sn in r²SCAN is often half the real one."], "caution": "Some of these results are doubtful; see the notes after them.", "values": {"net_doping_per_cm3": [1e+18, 1e+19, 1e+20, 1e+21], "seebeck_coefficient_microvolt_per_K": {"300 K": [-259, -98, -26, null], "600 K": [-350, -167, -52, null], "900 K": [-405, -216, -77, null]}, "seebeck_coefficient_with_scattering_by_density_of_states_microvolt_per_K": {"300 K": [-209, -63, -10, null], "600 K": [-295, -118, -21, null], "900 K": [-347, -160, -33, null]}, "conductivity_over_relaxation_time_1e18_per_ohm_m_s": {"300 K": [0.17, 1.6, 12, null], "600 K": [0.16, 1.5, 12, null], "900 K": [0.15, 1.4, 12, null]}, "fermi_level_above_the_conduction_band_bottom_eV": {"300 K": [-0.01, 0.1, 0.41, null], "600 K": [-0.08, 0.07, 0.4, null], "900 K": [-0.17, 0.03, 0.39, null]}, "conductivity_mass_in_electron_masses": {"300 K": [0.17, 0.18, 0.23, null], "600 K": [0.18, 0.19, 0.24, null], "900 K": [0.19, 0.2, 0.24, null]}, "seebeck_mass_in_electron_masses": {"300 K": [0.16, 0.16, 0.19, null], "600 K": [0.16, 0.17, 0.19, null], "900 K": [0.17, 0.17, 0.19, null]}, "highest_power_factor_over_relaxation_time_1e10_W_per_m_K2_s": {"300 K": 1.6, "600 K": 4.4, "900 K": 7.9}, "doping_at_that_power_factor_per_cm3": {"300 K": 6e+18, "600 K": 2e+19, "900 K": 3e+19}, "seebeck_coefficient_at_that_power_factor_microvolt_per_K": {"300 K": -131, "600 K": -134, "900 K": -133}, "gap_of_these_bands_eV": 1.66}, "structure": {"cell": {"a": 10.257}, "sites": [["Pt", "4a", 0, 0, 0], ["In", "8c", 0.25, 0.25, 0.25], ["In", "24e", 0.2559, 0, 0], ["O", "32f", 0.3662, 0.3662, 0.3662]], "relaxed_in": "r²SCAN", "starting_structure": "a guess, made by putting other elements into another crystal's structure, and relaxing or resizing it with learned potentials"}, "ground_state": {"method": "r²SCAN", "program": "dft", "energy_above_hull_meV_per_atom": 0, "magnetic_order": "none"}, "notes_on_the_results": {"notes": ["The bands are r²SCAN's, corrected by a fit to HSE06's own levels at 33 k-points. Near the edges the fit misses a point that is left out of it by about 1 meV, on average.", "The bands have a gap of 1.66 eV, against a gap of 1.08 eV in r²SCAN with spin–orbit coupling.", "Within 0.3 eV of their bottom, the conduction bands have minima at Γ (one valley).", "A null Seebeck coefficient at one doping is where the Fermi level would lie over 0.5 eV beyond the gap, which wasn't calculated."]}, "run_times": {"this_property": ["r²SCAN+SOC single point with band energies, 5 runs (17 atoms, 4×4×4 k-mesh): from 6 s (bands at 10 k-points) to 21 s (bands at 42 k-points) on 16 vCPUs (AMD EPYC), summing to 63 s.", "Gaussian-process model of a hybrid's correction to the bands, 3 runs: 1 s each on 4 vCPUs (AMD EPYC), summing to 3 s.", "HSE06+SOC single point with band energies, 3 runs (17 atoms, 16 k-points, light settings): from 62 s (bands at 9 k-points) to 74 s (bands at 12 k-points) on 32 vCPUs (AMD EPYC), summing to 3.4 min.", "BoltzTraP2, band interpolation and Boltzmann transport (17 atoms, 4 bands, 45 irreducible k-points): 5 s on 4 vCPUs (AMD EPYC).", "BoltzTraP2, band interpolation and search for valleys (17 atoms, 4 bands, 45 irreducible k-points): 5 s on 4 vCPUs (AMD EPYC).", "Together these used 2.1 vCPU-hours."]}}